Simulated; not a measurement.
{"formula": "Ti3FeAs2", "space_group": "P-4m2", "property": "altermagnetism and spin splitting", "method": {"name": "r²SCAN", "program": "dft", "known_error": "Its classing of a given order agreed with a second analysis for all 137 antiferromagnets in our tests, so it is as sure as the calculated order and structure."}, "notes": ["In the calculated order, spins are opposed in half of the Fe–Fe pairs at 3.64 Å and in all at 5.14 Å. The real crystal's pattern can be another.", "The remaining notes are on the crystal's structure and ground state.", "r²SCAN puts the magnetic metals Cr, Fe and Co too low in energy beside many of their compounds, so one that has been made can seem unstable, most of all where that element is among its competing phases.", "r²SCAN can give a metal moments that are too large, or that the real one lacks, and can choose the wrong order."], "caution": "The crystal's structure or ground state is in some doubt; see the notes after the results.", "structure": {"cell": {"a": 3.638, "c": 6.848}, "sites": [["Ti", "1a", 0, 0, 0], ["Ti", "2g", 0, 0.5, 0.3536], ["Fe", "1b", 0.5, 0.5, 0], ["As", "2g", 0, 0.5, 0.7315]], "relaxed_in": "r²SCAN", "starting_structure": "a calculated one, made by putting other elements into a structure from the Materials Project or the Crystallography Open Database and relaxing it with the learned potential PET-OMat"}, "values": {"is_altermagnet": false, "largest_spin_moment_within_a_sphere_μB": 2.35}, "ground_state": {"method": "r²SCAN", "program": "dft", "energy_above_hull_meV_per_atom": 45, "magnetic_order": "antiferromagnetic"}, "notes_on_the_results": {"notes": ["It isn't an altermagnet, since a translation takes one spin's atoms to the other's, which makes the two spins' bands the same at every k-point. None of the orders that were searched is one.", "The remaining notes are on the crystal's structure and ground state.", "In its magnetic order, a distortion strains the crystal by up to 1.4%, which is averaged out in the structure that is given."]}}